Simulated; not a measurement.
{"formula": "Ni6SnSe2", "space_group": "I4mm", "property": "relaxed structure and formation energy", "method": {"name": "r²SCAN", "program": "dft", "known_error": "On magnetic metals in our tests, it missed measured formation enthalpies by 0.08 eV per atom and volumes by 2% on average. Its competing phases and elements may have used any of our builds. Put on one zero, their energies agreed within 0.13 meV per atom in nine of ten, but about one magnetic run in fifty ended in another state."}, "notes": ["A learned potential took the relaxation's first steps, and DFT finished it. No distortion of lower symmetry was looked for, except any that an order of spins or orbitals brings, so the crystal may be unstable against one.", "The values with spin–orbit coupling rest on a further run, with no atom moved and the spins started along c. All the others leave it out.", "The hull is built from a list of measured and predicted phases of these elements, in the same method. Most of those were relaxed by a learned potential and then loosely by DFT, which in a few left the potential's cell as it was.", "In our tests the cohesive energies of 22 transition metals missed by 0.4 eV per atom on average, and a compound carries its elements' errors in proportion.", "The states at the Fermi level are averaged over about 0.1 eV.", "A label such as Ni1 counts that element's sites, in the structure's order.", "The formation energy is relative to ferromagnetic fcc Ni, grey Sn and trigonal Se.", "Our list of phases has no other structure of this formula, so none was compared.", "The relaxed crystal is itself among the listed phases, one from the Materials Project."], "caution": "Some of these results are doubtful; see the notes after them.", "values": {"formation_energy_eV_per_atom": -0.198, "energy_above_hull_meV_per_atom": 48, "cohesive_energy_eV_per_atom": 4.22, "band_gap_eV": 0.0, "states_at_fermi_level_per_eV_per_atom": 0.5, "unenhanced_sommerfeld_coefficient_mJ_per_K2_per_mol_of_atoms": 1.18, "density_g_per_cm3": 8.37, "volume_Å3_per_atom": 13.86, "magnetic_order": "ferrimagnetic", "kind_of_order_is_decided_in_this_method": false, "net_moment_μB_per_formula_unit": 0.16, "formation_energy_with_spin_orbit_eV_per_atom": -0.196, "band_gap_with_spin_orbit_eV": 0.0, "states_at_fermi_level_with_spin_orbit_per_eV_per_atom": 0.51, "dimensions_of_bonding": 3, "is_polar": true, "nearest_neighbours_Å": {"Ni–Se": 2.28, "Ni–Sn": 2.59}, "neighbours": {"Ni1": "4 Sn at 2.59 Å and 8 Ni (4 at 2.61 and 4 at 2.63 Å) [cuboctahedron]", "Ni2": "5 Se (1 at 2.28 and 4 at 2.61 Å) and 4 Ni at 2.61 Å", "Ni3": "2 Se at 2.31 Å (105° apart), 6 Ni (4 at 2.59 and 2 at 2.61 Å) and 2 Sn at 2.63 Å", "Ni4": "2 Se at 2.40 Å, 8 Ni (4 at 2.59, 2 at 2.61 and 2 at 2.63 Å) and 2 Sn at 2.61 Å", "Sn": "12 Ni (4 at 2.59, 4 at 2.61 and 4 at 2.63 Å) [cuboctahedron]", "Se1": "5 Ni (1 at 2.28 and 4 at 2.31 Å)", "Se2": "8 Ni (4 at 2.40 and 4 at 2.61 Å)"}, "shortest_distances_of_other_pairs_Å": {"Sn–Sn": 3.67}, "lowest_mixture_of_other_formulas": [{"formula": "Ni5SnSe2", "space_group": "I4/mmm", "share_of_atoms": 0.889, "formation_energy_eV_per_atom": -0.277, "structure_is_from": "Alexandria"}, {"formula": "Ni", "share_of_atoms": 0.111}], "energy_above_that_mixture_meV_per_atom": 48}, "structure": {"cell": {"a": 3.666, "c": 18.564}, "sites": [["Ni", "2a", 0, 0, 0], ["Ni", "2a", 0, 0, 0.2988], ["Ni", "4b", 0, 0.5, 0.0999], ["Ni", "4b", 0, 0.5, 0.3987], ["Sn", "2a", 0, 0, 0.4986], ["Se", "2a", 0, 0, 0.176], ["Se", "2a", 0, 0, 0.8156]], "relaxed_in": "r²SCAN", "before_relaxation": {"source": "a calculated one from the Materials Project", "space_group": "I4mm", "cell": {"a": 3.691, "c": 18.808}, "sites": [["Ni", "2a", 0, 0, 0], ["Ni", "2a", 0, 0, 0.3], ["Ni", "4b", 0, 0.5, 0.1013], ["Ni", "4b", 0, 0.5, 0.3993], ["Sn", "2a", 0, 0, 0.4995], ["Se", "2a", 0, 0, 0.1773], ["Se", "2a", 0, 0, 0.8156]]}}, "notes_on_the_results": {"notes": ["Through its 5 Se, Ni2 shares edges with 8 Ni, and corners with 16 Ni (Ni–Se–Ni 128 to 166°). Through its 2 Se, Ni3 shares corners with 8 Ni (Ni–Se–Ni 68 to 128°). Through its 2 Se, Ni4 shares edges with 2 Ni, and corners with 10 Ni (Ni–Se–Ni 66 to 128°). That count leaves out Sn.", "The magnetic order is undecided, since the lowest states are too close to rank with confidence. DFT often gives a metal weak moments that the real one lacks, so this one's may not be real."]}, "run_times": {"relaxation_and_ground_state": ["r²SCAN single point, 8 runs: from 12 s (9 atoms, 256 k-points, light settings) to 1.8 min (18 atoms, 128 k-points, spin-polarised, light settings) on 4 vCPUs (AMD EPYC), summing to 6.9 min.", "r²SCAN single point, 6 runs (spin-polarised): from 23 s (18 atoms, 128 k-points, light settings) to 3.0 min (36 atoms, 98 k-points, light settings) on 16 vCPUs (AMD EPYC), summing to 9.1 min.", "r²SCAN relaxation (9 atoms, 288 k-points, spin-polarised, 5 steps): 20 s on 16 vCPUs (AMD EPYC).", "r²SCAN single point with band energies (18 atoms, 400 k-points, bands at 254 k-points, spin-polarised): 2.6 min on 16 vCPUs (AMD EPYC).", "r²SCAN single point with density of states (18 atoms, 80 k-points, 640-point k-mesh for the density of states, spin-polarised): 67 s on 16 vCPUs (AMD EPYC).", "r²SCAN+SOC single point with density of states (18 atoms, 80 k-points, 640-point k-mesh for the density of states): 5.0 min on 16 vCPUs (AMD EPYC).", "Together these used 5.3 vCPU-hours."]}}